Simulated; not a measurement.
{"formula": "MnCo7", "space_group": "Fm-3m", "property": "magnetic moments under pressure", "method": {"name": "r²SCAN, from cells of slightly less and more volume with the shape and atoms relaxed, at 0 K", "program": "dft", "known_error": "In our tests of r²SCAN on three strongly magnetic metals, the net moment's fall with pressure was within 12% of the measured one in two of them, but three times too small in YFe₂, and in 29 crystals whose d ln m/d ln V was 1 or more, another meta-GGA found no magnetic order in half, and typically differed by a factor of two in the rest."}, "notes": ["The remaining notes are on the crystal's structure and ground state.", "r²SCAN puts the magnetic metals Cr, Fe and Co too low in energy beside many of their compounds, so one that has been made can seem unstable, most of all where that element is among its competing phases.", "r²SCAN can give a metal moments that are too large, or that the real one lacks, and can choose the wrong order."], "values": {"log_moment_slope_with_log_volume": 0.42, "hydrostatic_bulk_modulus_GPa": 196}, "structure": {"cell": {"a": 7.093}, "sites": [["Mn", "4a", 0, 0, 0], ["Co", "4b", 0.5, 0.5, 0.5], ["Co", "24d", 0, 0.25, 0.25]], "relaxed_in": "r²SCAN", "starting_structure": "a calculated one from the Alexandria database"}, "ground_state": {"method": "r²SCAN", "program": "dft", "energy_above_hull_meV_per_atom": 58, "magnetic_order": "ferromagnetic"}, "notes_on_the_results": {"notes": ["With 2% less and more volume (steps of 0.02 in ln V), and the shape and atoms relaxed, in the same magnetic order, the pressure changes by +4.12 and −3.71 GPa, which is a bulk modulus of 196 GPa.", "The integral of the spin density's size, which is 2.20 μB per atom, changes by −0.81% when squeezed and by +0.85% when stretched, so d ln m/d ln V is 0.42. The net moment changes by −0.096 and +0.105 μB per formula unit."]}, "run_times": {"this_property": ["r²SCAN relaxation in a fixed cell, 3 runs (8 atoms, 1,024 k-points, spin-polarised, 1 step): 6 to 8 s each on 16 vCPUs (AMD EPYC), summing to 21 s."]}}